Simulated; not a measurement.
{"fragment": "B2", "formula": "B2", "face": "CoSi(100)", "about": "Part of a survey of atoms and small clusters of C, B, Si and P, some with N or O, which a precursor or co-reactant might leave in the thermal atomic layer deposition of CoSi on itself. The slab was cut from the crystal at rev-vdW-DF2's lattice (a = 4.419 Å), and is 7.5 Å thick, with its lowest 50% of atoms held and Co and Si outermost. In rev-vdW-DF2 it had the lowest surface energy, by only 1 to 3%, of 29 endings of 6 low-index faces that aren't polar, each in its smallest cell, at chemical potentials midway between those of the film's equilibria with its two neighbouring solids. In rev-vdW-DF2's tests of this slab with Cl, CO and an adatom, a finer k-mesh than the energies' moved an energy of adsorption by up to 0.008 eV (0.5%), a wider cell (where the site was the same) by 0.005 eV (0.3%), and more held layers by 0.01 eV (0.7%), where the percentages are of those energies' mean size. The clean slab has no moment in rev-vdW-DF2, but r²SCAN+rVV10 has a magnetic state that is 20 meV an atom lower, which isn't used.", "method": "Plane-wave PAW DFT. rev-vdW-DF2 made the structures and vibrations, from starts that learned potentials proposed, and r²SCAN+rVV10, optB88-vdW and RPBE are single points on those structures. optB88-vdW is close kin to rev-vdW-DF2, so their agreement shows little, and RPBE has no dispersion, so it binds large fragments too weakly. A star marks what is adsorbed. Each fragment is alone in its cell on a clean face, where a film that grows is crowded and rough. Energies are electronic, with no zero-point energy unless they say so. The slab is Co48Si48, with its lowest 48 atoms held, in a cell of 1.17 nm² by 22.5 Å, with a dipole correction. Its k-mesh is 2×2 shifted for structures and 3×3 for energies, which are extrapolated from a Gaussian smearing of 0.2 eV. Each energy had a search for lower electronic states. rev-vdW-DF2's also tested for a magnet, and the other methods have spin only where it found one. Free molecules and solids were relaxed in rev-vdW-DF2 too, in cells and meshes of their own, and each method has one cutoff for them and the slab. Atoms count as bonded within 1.22 times the sum of their covalent radii plus 0.1 Å, and hollows of different stacking aren't told apart. Wavenumbers are with the slab held still, so by the reduced mass the stretch of a bond to one of its atoms is too low, by up to about half where that atom is much the lighter.", "search": "The learned potential PET-MAD relaxed 40 starts, which were made by docking it at random sites. It then tried 16 changes to the lowest. Another learned potential relaxed 48 more starts. DFT relaxed 6 of the proposed structures. Its state came from none of those searches' starts, but from a second search or a saddle's descent.", "known_errors": ["Against 9 binding energies of H, O and small molecules on Ru, Rh and Ir, derived from measurements, the mean absolute error was 0.33 eV (29% of the mean size) in rev-vdW-DF2, 0.49 (43%) in r²SCAN+rVV10, 0.33 (29%) in optB88-vdW and 0.29 (25%) in RPBE. In rev-vdW-DF2, all of them were too strong. RPBE's error is mostly that of NH₃ and two alkanes, which it binds too weakly or not at all. In rev-vdW-DF2, 7 differences between them of over 0.2 eV (0.61 on average) were 25% off, and 100% had the right sign. So rev-vdW-DF2 missed our pass mark (0.2 eV and 25%, with differences under 50% off and 85% right in sign). Trends between faces are barely tested. No measured case had a halogen, a precursor or a large ligand, or was on Mo or a compound.", "No measured case had B, Si, P, a bare cluster or a C–C scission, and the error in an energy of formation grows with each atom.", "A random 75 early fragments were searched again, about three times as hard and from another seed. In rev-vdW-DF2 that found a state over 0.1 eV lower (3% of a mean formation energy) in 6 of them, by at most 0.8 eV. The larger ones among them had had about 50 to 65 starts on PET-MAD, where later ones have 112."], "formation_energy_eV": {"reaction": "2 BH3(g) → B2* + 3 H2(g)", "rev-vdW-DF2": -1.68, "r²SCAN+rVV10": -1.7, "optB88-vdW": -1.43, "RPBE": -1.11, "range": "0.59 eV, 40% of their mean size (0.27 eV without RPBE)", "signs": "agree"}, "formation_energy_per_atom_eV": {"rev-vdW-DF2": -0.84, "r²SCAN+rVV10": -0.85, "optB88-vdW": -0.71, "RPBE": -0.56}, "in_rev-vdW-DF2": {"bonded": "B to 3 Co and 2 Si; B to 2 Co and 2 Si", "bonds_to_the_slab_Å": {"B1–Co(s)": [1.95, 2.06, 2.19], "B1–Si(s)": [1.99, 2.06], "B2–Co(s)": [1.97, 2.07], "B2–Si(s)": [1.98, 2.05]}, "own_bonds_Å": {"B1–B2": 1.63}, "bader_charge_e": -1.71, "bader_charges_e": {"B1": -0.83, "B2": -0.87}, "work_function_eV": {"clean": 4.79, "with_it": 4.89}, "d_band_centre_of_the_bonded_atoms_when_clean_eV": -1.21, "largest_move_of_a_slab_atom_Å": 1.51, "wavenumbers_cm-1": "242 314 548 624 672 1069", "poses_and_their_eV_above_it_on_the_structures_mesh": [["B to 3 Co and 2 Si; B to 2 Co and 2 Si", 0.0], ["B to 2 Co and 1 Si; B to 2 Co and 2 Si", 0.75], ["B to 3 Co and 2 Si (×2)", 0.79], ["B to 2 Co and 1 Si; B to 2 Co and 2 Si", 0.82], ["B to 2 Co and 2 Si; B to 2 Co and 1 Si", 0.82], ["B to 1 Co and 2 Si; B to 2 Co and 2 Si", 0.97]], "structure_Å": "B1 0.00 0.00 0.01; B2 1.06 -1.21 0.24; Co(s) 0.20 0.41 -2.13; Co(s) -0.63 -1.79 -0.79; Si(s) -1.79 0.49 -0.69; Si(s) 1.65 0.56 1.09; Co(s) -0.05 1.95 -0.04; Si(s) 1.52 -2.88 -0.71; Co(s) 3.02 -1.18 0.01"}, "notes_on_the_results": {"doubts": ["It moves an atom of the slab by 1.51 Å, so it doesn't simply lie on the face as that was cut."]}, "run_times": ["a search for a fragment's poses with the learned potential PET-MAD (98 atoms): 177 s on 16 vCPUs (Intel Xeon).", "relaxations with a learned potential, and not DFT (98 atoms): 7 s on one shared H100.", "rev-vdW-DF2 relaxation of a slab, 7 runs (96 to 98 atoms): 26 to 184 s each on 16 vCPUs (AMD EPYC, Intel Xeon).", "rev-vdW-DF2 single point on a slab, with a search for lower electronic states, 3 runs (96 to 98 atoms): 20 to 398 s each on 16 vCPUs (AMD EPYC).", "r²SCAN+rVV10 single point on a slab, with a search for lower electronic states, 2 runs (96 to 98 atoms): 140 to 196 s each on 16 vCPUs (AMD EPYC).", "optB88-vdW single point on a slab, with a search for lower electronic states, 2 runs (96 to 98 atoms): 38 to 77 s each on 16 vCPUs (AMD EPYC, Intel Xeon).", "RPBE single point on a slab, with a search for lower electronic states, 2 runs (96 to 98 atoms): 33 to 55 s each on 16 vCPUs (AMD EPYC, Intel Xeon).", "rev-vdW-DF2 force constants of an adsorbate by finite differences in the DFT code (98 atoms): 263 s on 16 vCPUs (Intel Xeon)."]}